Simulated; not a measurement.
{"material": "A free film of β (C2/m) Ga2O3 with (001) faces, 6 layers of cations thick, with its lattice free, bare", "series": ["A free film of β (C2/m) Ga2O3 with (001) faces, 6 layers of cations thick, bare. What changes is the strain."], "method": "Plane-wave PAW DFT in VASP 6.6.1, with static nuclei and a 600 eV cutoff, on a neutral periodic film of Ga12O18 with 14 Å of vacuum and a dipole correction. It was cut from the crystal's r²SCAN+rVV10 structure (indexed on a cell of 12.246, 3.042 and 5.813 Å at 90.0°, 103.8° and 90.0°), with a face of 3.042 × 6.309 Å at 76.0°. Energies are on a 3×3 k-mesh that is shifted off Γ. Levels are on a 6×4 one with Γ, which can miss a band's edge, and so are HSE06's energies, as differences from r²SCAN+rVV10's. One-shot HSE06 is HSE06's energy and levels on r²SCAN+rVV10's orbitals, without self-consistency. There is no vibrational energy, substrate or electrode. It began as the film that was found at that lattice with the help of the learned potential PET-MAD, whose search is in its own record, and r²SCAN+rVV10 then relaxed its atoms and its face's cell, with steps from PET-MAD. Areas are those before that, and its bonds are compared with the crystal's with that strain undone. Every atom was free, with no symmetry. The other functionals' values are single points on that structure and on its crystal's. By our own marks, a film keeps its phase if at most a twentieth of its middle layers' bonds break, as few are new, and as vectors they lie within 0.35 Å of the crystal's on average. A bond that moves by over 1.2 Å counts as broken.", "known_errors": ["r²SCAN+rVV10's bare surface energies, as means over Wulff shapes, against 17 measured on oxides, nearly all by calorimetry on powders: 28% off on average (our mark is 25%), and 7 are too large in size; the changes between them are 79% off (mark 50%), and 37 of 49 go the right way. This missed our marks. The measurements disagree too: monoclinic ZrO2 has 3.45 J/m² by its heat of solution (Radha et al., 2009), and 1.93 by that of adsorbing water (Drazin and Castro, 2015).", "r²SCAN+rVV10's shifts of the outer atoms, against 18 from diffraction on TiO2, Al2O3, MgO and ZnO: 64% off on average (our mark is 40%), and 12 are too large in size; 16 of 18 have the right sign. This missed our marks.", "The crystals' ionisation energies in HSE06, one-shot or self-consistent, against 9 from photoemission on oxides and GaN: 7% off on average (our mark is 10%), and 3 are too large in size; the changes between them are 71% off (mark 50%), and 24 of 27 go the right way. This missed our marks.", "A search with twice the effort, from another seed, found a lower form, by over 0.02 J/m², in 0 of 40 bare films that keep their phase. The largest gain was 0.00 J/m², or 0% of their mean surface energy.", "The records give the forms so found, but a film with no such start may have missed as much.", "In PBEsol, Quantum ESPRESSO's energies for each area differ from VASP's by 1.1% on average, in 82 of our bare films.", "On average over the 11 of our bare Ga2O3 films that had both, one-shot HSE06 differs from self-consistent HSE06 by 0.3% in the energy for each area, +0.09 eV (+1.2%) in the ionisation energy and +0.02 eV (+0.5%) in the gap."], "thickness_at_the_crystal's_density_nm": 1.69, "r²SCAN+rVV10_phase": "Of the 28 bonds that its middle has as cut, it has broken 0, and it has made 0 new. As vectors they lie 0.08 Å from the crystal's. The coordination there is 4.8. So it keeps its phase.", "energies": {"about": "The film's energy over that of its crystal, for the area of its two faces, so it's their mean.", "surface_energy_J_per_m2": {"r²SCAN+rVV10": 1.527, "r²SCAN": 1.292, "PBEsol": 1.159, "LDA": 1.384, "one-shot HSE06": 1.094, "spread_as_percent_of_the_main_value": 28}, "the_compound's_usual_phase": "β (C2/m)", "the_film's_energy_over_that_phase's_crystal_meV_per_cation": {"r²SCAN+rVV10": 295.8, "r²SCAN": 250.3, "PBEsol": 224.6, "LDA": 268.2, "one-shot HSE06": 211.9}}, "r²SCAN+rVV10_stress": {"principal_strains_percent": [2.07, -2.19], "energy_gained_by_freeing_the_lattice_meV_per_cation": 13.1}, "levels_eV": {"the_top's_vacuum_over_the_bottom's": {"r²SCAN+rVV10": 0.0, "r²SCAN": 0.0, "PBEsol": 0.0, "LDA": 0.0}, "about_the_edges": "Against the vacuum beside each face. The film's own edges are its last filled and first empty levels, wherever in the film they lie. The crystal's edges are those of the bulk, placed by the mean potential at the middle layers' cations, so they leave out surface states and confinement.", "the_film's_own_edges": {"r²SCAN+rVV10": {"top": {"ionisation_energy": 7.28, "electron_affinity": 5.51}, "bottom": {"ionisation_energy": 7.28, "electron_affinity": 5.51}, "gap": 1.77}, "one-shot HSE06": {"top": {"ionisation_energy": 8.16, "electron_affinity": 5.2}, "bottom": {"ionisation_energy": 8.16, "electron_affinity": 5.2}, "gap": 2.96}}, "the_crystal's_edges": {"r²SCAN+rVV10": {"top": {"ionisation_energy": 8.59, "electron_affinity": 5.64}, "bottom": {"ionisation_energy": 8.59, "electron_affinity": 5.64}, "gap": 2.94}, "one-shot HSE06": {"top": {"ionisation_energy": 9.43, "electron_affinity": 5.31}, "bottom": {"ionisation_energy": 9.43, "electron_affinity": 5.31}, "gap": 4.12}}}, "r²SCAN+rVV10_structure": {"about": "Coordinations are Hoppe's effective ones, with their weighted bond lengths. An anion's charge is Bader's, with its hydrogens'. A face's anions are those down to 1.2 Å under its outer layer of cations.", "space_group_within_0.05_A": "P-1", "its_cut_leaves_two_like_faces": true, "the_crystal": {"coordination": 4.9, "bond_A": 1.931, "bader_charge_e": 1.95, "anions": ["4 O on 3 cations at 1.89 Å, -1.30 e", "2 O on 4 cations at 2.01 Å, -1.31 e"]}, "layers_of_cations_from_the_top": {"coordination": [3.9, 4.7, 4.8, 4.8, 4.7, 3.9], "bond_A": [1.865, 1.91, 1.929, 1.929, 1.91, 1.865], "bader_charge_e": [1.9, 1.96, 1.95, 1.95, 1.96, 1.9]}, "spacings_between_them_A": [2.927, 2.707, 2.915, 2.707, 2.928], "their_changes_from_the_crystal's_percent": [-0.1, -0.3, -0.6, -0.3, -0.1], "each_face's_anions_and_any_foreign_ones_inside": {"top": ["1 O on 2 cations at 1.79 Å, -1.20 e", "2 O on 3 cations at 1.88 Å, -1.30 e"], "bottom": ["1 O on 2 cations at 1.79 Å, -1.20 e", "2 O on 3 cations at 1.88 Å, -1.30 e"]}, "cell_A": [[3.105, 0.0, 0.0], [1.552, 5.989, 0.0], [0.0, 0.0, 30.1]], "fractional_positions": {"O": "0.9646 0.0673 0.7674; 0.6794 0.6366 0.7456; 0.3455 0.3046 0.7022; 0.0581 0.8784 0.6721; 0.7311 0.5331 0.6368; 0.4268 0.1427 0.6052; 0.0945 0.8081 0.5834; 0.7872 0.4238 0.5477; 0.4750 0.0485 0.5199; 0.1674 0.6648 0.4801; 0.8556 0.2895 0.4523; 0.5482 0.9052 0.4167; 0.2160 0.5707 0.3948; 0.9122 0.1803 0.3632; 0.5850 0.8349 0.3280; 0.2985 0.4084 0.2978; 0.9646 0.0764 0.2544; 0.6800 0.6457 0.2326", "Ga": "0.8373 0.3212 0.7365; 0.0899 0.8155 0.7347; 0.3072 0.3808 0.6437; 0.5727 0.8488 0.6331; 0.9460 0.1059 0.5575; 0.2047 0.5890 0.5394; 0.4382 0.1243 0.4606; 0.6961 0.6074 0.4426; 0.0701 0.8647 0.3669; 0.3360 0.3328 0.3564; 0.5540 0.8976 0.2653; 0.8068 0.3918 0.2635"}}, "notes_on_the_results": {"doubts": ["It lies on another cut of the crystal than the one that breaks the fewest bonds, on which it ended higher or left its phase. Like films may lie on either cut, and a difference between them can be mainly due to that."]}, "run_times": ["a crystal's r²SCAN+rVV10 relaxation in VASP, with steps from PET-MAD (10 atoms): 616 s on 16 vCPUs (AMD EPYC).", "a search of the faces with the learned potential PET-MAD, 3 runs (30 atoms): 89 to 187 s each on 16 vCPUs (AMD EPYC).", "a film's r²SCAN+rVV10 relaxation in VASP, with steps from PET-MAD, 5 runs (30 atoms): 316 to 774 s each on 16 vCPUs (AMD EPYC, Intel Xeon).", "relaxations with the learned potential PET-MAD, 3 runs (30 atoms): 16 to 31 s each on 8 vCPUs (AMD EPYC, Intel Xeon).", "a film's single points in VASP, in r²SCAN+rVV10, r²SCAN, PBEsol and the LDA, with Bader's charges by critic2 (30 atoms): 1,076 s on 16 vCPUs (AMD EPYC).", "a film's one-shot HSE06 single point in VASP, after one in r²SCAN+rVV10 (30 atoms): 933 s on 16 vCPUs (Intel Xeon).", "a crystal's single points in VASP, in r²SCAN+rVV10, r²SCAN, PBEsol and the LDA, with Bader's charges by critic2 (10 atoms): 252 s on 8 vCPUs (AMD EPYC).", "a crystal's one-shot HSE06 single point in VASP, after one in r²SCAN+rVV10, 2 runs (10 atoms): 401 to 464 s each on 16 vCPUs (AMD EPYC).", "a crystal's single points in VASP, in r²SCAN+rVV10, r²SCAN, PBEsol and the LDA, with Bader's charges by critic2 (10 atoms): 281 s on 16 vCPUs (Intel Xeon)."]}